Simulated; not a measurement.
{"formula": "BaMg5Sb4", "space_group": "P-3m1", "property": "spin–orbit splittings at the band edges", "method": {"name": "r²SCAN with spin–orbit coupling", "program": "dft", "known_error": "In our tests on 11 semiconductors with no atom heavier than tellurium, r²SCAN's split-off energies were typically 5% under the measured ones (in Carrier and Wei, arXiv:cond-mat/0403409), while its gaps are usually too narrow, and its spin splittings have had only one test against measurement (Sakano et al., arXiv:1205.3005)."}, "notes": ["The bands, and so the gap, were made self-consistent with spin–orbit coupling, with no atom moved.", "The crystal has an inversion, which with time reversal keeps every level twofold, so no band's spins are split.", "The remaining notes are on the crystal's structure and ground state.", "Without spin–orbit coupling, a narrow gap in r²SCAN+rVV10 of a compound of Sb, Te, Hg or Tl can be too wide as well as too narrow.", "With spin–orbit coupling a gap in r²SCAN+rVV10 is usually too narrow, so it needn't be nearer the real one than the gap without."], "structure": {"cell": {"a": 4.663, "c": 15.387}, "sites": [["Ba", "1a", 0, 0, 0], ["Mg", "1b", 0, 0, 0.5], ["Mg", "2d", "1/3", "2/3", 0.2043], ["Mg", "2d", "1/3", "2/3", 0.6673], ["Sb", "2d", "1/3", "2/3", 0.394], ["Sb", "2d", "1/3", "2/3", 0.8554]], "relaxed_in": "r²SCAN+rVV10", "starting_structure": "a calculated one, made by putting other elements into a structure from the Materials Project or the Crystallography Open Database and relaxing it with the learned potential PET-OMat"}, "values": {"r²SCAN_gap_without_the_coupling_eV": 0.74, "r²SCAN_gap_with_the_coupling_eV": 0.59, "valence_top_at": "Γ", "conduction_bottom_at": "M", "valence_spin_splitting_meV": 0, "valence_spin_splitting_coefficient_α_eV_Å": 0, "conduction_spin_splitting_meV": 0, "conduction_spin_splitting_coefficient_α_eV_Å": 0}, "ground_state": {"method": "r²SCAN+rVV10", "program": "dft", "energy_above_hull_meV_per_atom": 12, "magnetic_order": "none"}, "notes_on_the_results": {"notes": ["Without the coupling, the valence edge at Γ has three levels within 217 meV. With it, the second pair of levels there lies 162 meV lower than the first, and the third 658 meV lower. The closest fit to one threefold level has a split-off energy of 553 meV. That doesn't count as a value, since without the coupling another level lies 545 meV lower, and the coupling here may be strong enough to mingle the two.", "Without the coupling, the conduction edge isn't a threefold level that lies clear of the other bands, so it gets no split-off energy."]}, "run_times": {"this_property": ["r²SCAN single point, 2 runs (10 atoms): 3 s (36 k-points) and 18 s (192 k-points) on 4 vCPUs (AMD EPYC).", "r²SCAN single point with band energies (10 atoms, 98 k-points, bands at 69 k-points): 5 s on 16 vCPUs (AMD EPYC).", "r²SCAN single point with band energies, 2 runs (10 atoms, 98 k-points): 16 s (bands at 26 k-points) and 16 s (bands at 15 k-points) on 4 vCPUs (AMD EPYC).", "r²SCAN+SOC single point with band energies (10 atoms, 72 k-points, with a search for the band edges): 3.8 min on 16 vCPUs (AMD EPYC).", "Together these used 65 vCPU-minutes."]}}